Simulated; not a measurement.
{"material": "amorphous SiO₂/largely crystalline HfO₂ with an oxide layer of 75% Ta and 25% Ce", "family": "dipole layers between amorphous silica and largely crystalline hafnia", "design": {"dopant": "Ce", "codopant": "Ta", "share": 75}, "added_cations_1e14_per_cm2": {"Ce": 1.81, "Ta": 5.44}, "method": "Learned potentials made this structure. NEP89 quenched the two films, and PET-MAD relaxed them, and then, with every mass set to 25 u, melted the middle of the stack at 5000 K, held it at 3200 K for 4.5 ps, cooled it to 1400 K in 9 ps and then to 100 K, and relaxed it. r²SCAN at 500 eV (PAW, Γ point, dipole correction) then relaxed it for up to 12 steps, towards 0.12 eV/Å. Atoms tagged 0 stayed where the potentials put them, and those tagged 2 moved as one body. The undoped stacks' and crystalline oxides' values were calculated beforehand in the DFT code, with the same PAW files. A threshold shift is the vacuum step of a blank, which is the same stack with a layer of HfO₂, less this stack's.", "check_against_measurements": "This method missed its check: for six elements, differences between mean shifts were 0.32 V off, where 0.25 was allowed and predicting no change gives 0.44. That supports a large change's direction, and not its size. The other quantities are unchecked. No measured shift was compared for Ce.", "limits": "There is no silicon channel, gate metal or fixed charge, and the layer was put at the interface by hand. The potentials have no explicit long-range electrostatics. PET-MAD's energies favour large dipoles more than r²SCAN's do, so it probably exaggerates differences between layers. The slab's free faces can set its gap. The melt's height is fixed by an assumed volume for each oxide, which the added thickness mostly repeats.", "note": "This is one small glass. Its step scatters from glass to glass by 0.6 to 1.2 V, depending on the layer, so only the mean of many is a prediction. A state's shares are as the DFT code divides it among the atoms, and another division would give other shares.", "zero_of_the_shifts": "The blank only adds HfO₂ to HfO₂, which should shift nothing, yet its vacuum step lies 0.26 ± 0.05 V from that of the stack with no layer, for an unknown cause. So the zero of these shifts is unsure by about that much, and those from the blank were mostly more negative than the measured ones.", "threshold_shift_of_all_cells_V": {"mean": -0.377, "standard_error": 0.063, "cells": 125, "mean_from_the_stack_with_no_layer": -0.113}, "r2SCAN": {"vacuum_step_hafnia_less_silica_eV": -0.816, "slab_gap_eV": 1.008, "highest_filled_state_shares": {"Si": 0.0, "O": 0.96, "Hf": 0.04, "Ta": 0.0, "Ce": 0.0}, "lowest_empty_state_shares": {"Si": 0.0, "O": 0.04, "Hf": 0.0, "Ta": 0.0, "Ce": 0.96}, "threshold_shift_V": -0.711, "largest_force_left_eV_per_angstrom": 0.105, "dopants": {"Ce": {"effective_coordination_number": 4.12, "oxygen_bond_angstrom": 2.203, "share_of_its_oxygens_on_Si": 0.3, "share_of_its_oxygens_on_Hf": 0.2}, "Ta": {"effective_coordination_number": 4.91, "oxygen_bond_angstrom": 1.933, "share_of_its_oxygens_on_Si": 0.3, "share_of_its_oxygens_on_Hf": 0.57}}, "Si_O_Si_bridges": 41, "oxygens_on_one_Si": 14, "O_O_bonds": 0}, "structure_from_the_learned_potentials": {"cell_angstrom": [10.5, 10.5, 30.0], "elements": "Si Si O O Si O Si O Si Si O O O O O O Si O O Si O O Si O O O O O Si O O O O Si O O Si Si O O Si O Si Si O O Si Si O O O O O O Si O O O O O O O Si O O Si O Si Si O O Si O O O Hf Hf O Hf Hf O Hf Hf O O O O O O Hf O O O O O O O O O Hf Hf O O O Hf Hf O O O Hf O O O O Hf O Hf O O Hf Hf O Hf Hf Hf Hf O O O O O Hf O Hf O O O O O Hf O O O Hf O Ta Ta O O O O O O O O O Ce Ta O O Ta O O O O Ce Ta O Ta O O", "tags": "101011110001111000100001101100000001100111100011101010011100011000010001112212221112122122111221222121121112122221211122121121211122221121211122111111111111111111111111111", "positions_angstrom": [[0.797, 3.66, 11.989], [3.743, 7.962, 6.383], [0.647, 5.297, 12.069], [6.683, 7.696, 8.278], [7.774, 4.527, 14.046], [1.189, 7.741, 9.738], [5.912, 8.285, 11.512], [2.738, 5.649, 9.5], [7.82, 4.75, 7.436], [2.595, 2.684, 7.712], [5.491, 1.182, 6.549], [4.551, 0.909, 11.058], [3.771, 5.126, 12.648], [8.99, 0.892, 19.455], [6.116, 9.533, 10.438], [7.615, 5.301, 8.955], [2.109, 6.927, 8.692], [10.08, 1.79, 8.549], [6.284, 6.9, 10.688], [6.416, 6.373, 9.163], [4.412, 10.348, 8.511], [3.906, 3.559, 8.032], [4.159, 0.345, 6.975], [8.123, 2.941, 14.039], [8.267, 8.266, 15.25], [9.396, 4.462, 7.273], [4.701, 2.709, 12.803], [5.761, 0.291, 13.498], [6.806, 7.455, 6.666], [1.114, 6.364, 7.56], [6.284, 1.548, 9.046], [2.072, 2.208, 9.149], [2.573, 7.153, 5.531], [4.028, 4.717, 9.153], [5.128, 5.672, 8.5], [10.494, 3.184, 10.661], [10.055, 7.971, 9.833], [6.64, 1.864, 7.48], [7.368, 5.939, 6.411], [2.325, 3.244, 11.637], [0.394, 10.014, 11.676], [0.35, 2.995, 13.36], [9.726, 6.155, 12.274], [9.496, 8.738, 6.738], [3.752, 9.564, 6.083], [1.523, 3.654, 7.039], [4.623, 1.048, 12.702], [0.602, 1.976, 9.771], [4.588, 3.998, 10.472], [0.493, 5.216, 5.343], [4.502, 4.874, 18.689], [6.892, 3.44, 7.203], [4.334, 8.089, 11.931], [9.544, 8.254, 8.299], [1.056, 6.641, 5.968], [9.453, 6.77, 10.767], [9.782, 9.257, 10.784], [0.83, 0.738, 10.753], [3.296, 7.754, 7.947], [2.926, 1.389, 6.822], [8.011, 1.134, 7.083], [1.678, 9.097, 12.079], [3.833, 3.701, 11.851], [10.473, 7.84, 5.786], [5.292, 7.533, 6.05], [9.605, 1.288, 7.055], [10.063, 10.273, 6.673], [5.372, 0.331, 9.768], [0.107, 3.94, 6.335], [7.954, 8.522, 6.196], [10.096, 2.412, 5.946], [8.295, 2.077, 15.402], [9.895, 10.219, 17.393], [7.013, 4.213, 19.117], [1.887, 4.12, 22.84], [8.607, 0.619, 24.222], [4.928, 0.031, 17.723], [4.605, 7.625, 22.646], [3.36, 0.621, 24.231], [6.021, 2.37, 23.121], [2.255, 8.431, 14.494], [1.485, 9.257, 17.605], [0.965, 3.403, 15.218], [9.858, 4.123, 22.636], [1.287, 2.354, 21.02], [9.856, 0.622, 22.639], [4.656, 2.374, 24.598], [0.573, 5.239, 15.386], [4.606, 0.625, 22.644], [0.774, 5.871, 23.121], [7.725, 7.919, 18.663], [7.843, 0.554, 15.178], [5.95, 9.494, 21.089], [9.855, 7.622, 22.636], [1.886, 7.623, 22.841], [4.391, 1.94, 17.318], [9.904, 2.374, 24.596], [7.464, 9.372, 24.645], [7.464, 5.867, 24.65], [6.792, 7.799, 20.418], [6.021, 9.371, 23.123], [3.5, 2.95, 19.813], [1.745, 4.693, 18.642], [2.213, 2.371, 24.657], [0.547, 6.387, 18.749], [7.141, 0.625, 20.466], [2.344, 7.422, 18.844], [2.214, 9.372, 24.656], [3.384, 5.622, 20.966], [3.358, 7.621, 24.233], [7.136, 0.621, 22.83], [4.606, 4.128, 22.646], [1.886, 0.621, 22.843], [8.328, 9.318, 20.704], [0.773, 2.371, 23.125], [6.164, 2.355, 20.952], [5.371, 4.225, 20.357], [6.243, 5.924, 21.043], [9.905, 9.367, 24.596], [8.61, 7.618, 24.222], [10.37, 1.649, 17.974], [7.463, 2.369, 24.645], [2.588, 0.714, 20.535], [3.317, 7.608, 20.624], [0.772, 9.37, 23.124], [9.731, 6.796, 15.539], [7.136, 4.121, 22.831], [6.753, 8.451, 12.895], [3.96, 4.598, 16.459], [10.493, 8.405, 19.188], [7.133, 7.619, 22.838], [3.358, 4.121, 24.232], [9.905, 5.868, 24.593], [8.609, 4.118, 24.22], [4.972, 7.708, 19.463], [6.771, 10.461, 18.608], [4.656, 5.872, 24.608], [6.161, 4.668, 14.15], [2.213, 5.872, 24.652], [1.949, 4.243, 20.603], [9.346, 5.939, 17.666], [5.751, 9.281, 16.026], [4.658, 9.374, 24.602], [6.019, 5.869, 23.129], [3.972, 6.5, 14.791], [6.942, 9.459, 14.621], [8.004, 4.461, 17.59], [9.462, 3.404, 18.265], [2.825, 3.489, 14.541], [10.129, 7.127, 13.5], [1.512, 0.049, 15.896], [1.661, 2.696, 17.127], [2.262, 9.319, 21.032], [3.466, 9.216, 17.339], [6.455, 5.92, 17.11], [7.449, 2.898, 16.548], [2.667, 7.223, 12.797], [3.348, 3.404, 17.856], [1.44, 0.518, 18.866], [0.652, 5.815, 20.742], [1.749, 10.157, 14.112], [4.205, 0.302, 19.528], [0.617, 7.624, 16.783], [0.059, 0.008, 13.21], [8.376, 5.194, 15.409], [4.728, 6.787, 17.294], [4.3, 4.709, 14.549], [3.168, 0.644, 13.382], [8.92, 9.385, 18.86], [8.467, 5.218, 12.735], [9.863, 2.115, 15.929]]}, "structure_after_r2SCAN": {"cell_angstrom": [10.5, 10.5, 30.0], "elements": "Si Si O O Si O Si O Si Si O O O O O O Si O O Si O O Si O O O O O Si O O O O Si O O Si Si O O Si O Si Si O O Si Si O O O O O O Si O O O O O O O Si O O Si O Si Si O O Si O O O Hf Hf O Hf Hf O Hf Hf O O O O O O Hf O O O O O O O O O Hf Hf O O O Hf Hf O O O Hf O O O O Hf O Hf O O Hf Hf O Hf Hf Hf Hf O O O O O Hf O Hf O O O O O Hf O O O Hf O Ta Ta O O O O O O O O O Ce Ta O O Ta O O O O Ce Ta O Ta O O", "tags": "101011110001111000100001101100000001100111100011101010011100011000010001112212221112122122111221222121121112122221211122121121211122221121211122111111111111111111111111111", "positions_angstrom": [[0.832, 3.86, 11.877], [3.743, 7.962, 6.383], [0.702, 5.497, 11.975], [6.683, 7.696, 8.278], [7.817, 4.777, 13.936], [1.225, 7.789, 9.735], [5.913, 8.35, 11.462], [2.73, 5.643, 9.491], [7.82, 4.75, 7.436], [2.595, 2.684, 7.712], [5.491, 1.182, 6.549], [4.554, 0.973, 11.015], [3.779, 5.323, 12.52], [8.919, 1.505, 19.241], [6.165, 9.588, 10.398], [7.615, 5.301, 8.955], [2.109, 6.927, 8.692], [10.08, 1.79, 8.549], [6.293, 6.938, 10.685], [6.416, 6.373, 9.163], [4.412, 10.348, 8.511], [3.906, 3.559, 8.032], [4.159, 0.345, 6.975], [8.094, 3.182, 13.934], [8.39, 8.613, 15.068], [9.396, 4.462, 7.273], [4.744, 2.86, 12.754], [5.841, 0.501, 13.394], [6.806, 7.455, 6.666], [1.114, 6.364, 7.56], [6.284, 1.548, 9.046], [2.072, 2.208, 9.149], [2.573, 7.153, 5.531], [4.028, 4.717, 9.153], [5.128, 5.672, 8.5], [10.547, 3.433, 10.52], [10.094, 8.058, 9.8], [6.64, 1.864, 7.48], [7.368, 5.939, 6.411], [2.352, 3.389, 11.584], [0.343, 10.163, 11.657], [0.379, 3.227, 13.265], [9.768, 6.334, 12.166], [9.496, 8.738, 6.738], [3.752, 9.564, 6.083], [1.523, 3.654, 7.039], [4.653, 1.216, 12.631], [0.58, 2.113, 9.75], [4.639, 4.037, 10.457], [0.493, 5.216, 5.343], [4.526, 5.549, 18.46], [6.892, 3.44, 7.203], [4.306, 8.215, 11.769], [9.544, 8.254, 8.299], [1.056, 6.641, 5.968], [9.434, 6.865, 10.66], [9.816, 9.365, 10.712], [0.681, 0.992, 10.863], [3.296, 7.754, 7.947], [2.926, 1.389, 6.822], [8.011, 1.134, 7.083], [1.722, 9.359, 11.967], [3.854, 3.844, 11.834], [10.473, 7.84, 5.786], [5.292, 7.533, 6.05], [9.605, 1.288, 7.055], [10.063, 10.273, 6.673], [5.372, 0.355, 9.752], [0.107, 3.94, 6.335], [7.954, 8.522, 6.196], [10.096, 2.412, 5.946], [8.299, 2.393, 15.338], [9.922, 10.797, 17.241], [7.022, 4.808, 18.899], [1.746, 4.805, 22.572], [8.466, 1.304, 23.954], [4.871, 0.707, 17.555], [4.464, 8.31, 22.379], [3.219, 1.306, 23.964], [5.88, 3.056, 22.853], [2.184, 8.698, 14.43], [1.454, 9.821, 17.493], [1.02, 3.776, 15.086], [9.716, 4.808, 22.368], [1.232, 3.022, 20.744], [9.715, 1.307, 22.372], [4.515, 3.06, 24.33], [0.716, 5.646, 15.168], [4.465, 1.31, 22.376], [0.632, 6.556, 22.854], [7.648, 8.498, 18.419], [7.806, 0.866, 15.185], [5.855, 10.148, 20.824], [9.714, 8.308, 22.369], [1.745, 8.308, 22.574], [4.386, 2.626, 17.103], [9.763, 3.059, 24.328], [7.323, 10.057, 24.378], [7.322, 6.552, 24.383], [6.73, 8.448, 20.182], [5.88, 10.056, 22.856], [3.481, 3.643, 19.604], [1.756, 5.381, 18.407], [2.072, 3.057, 24.389], [0.493, 7.002, 18.538], [7.056, 1.265, 20.224], [2.243, 8.132, 18.675], [2.073, 10.057, 24.388], [3.305, 6.337, 20.726], [3.217, 8.307, 23.966], [6.994, 1.306, 22.562], [4.465, 4.814, 22.378], [1.745, 1.307, 22.576], [8.238, 9.953, 20.465], [0.632, 3.056, 22.857], [6.086, 2.992, 20.704], [5.38, 4.869, 20.098], [6.162, 6.594, 20.785], [9.764, 10.053, 24.328], [8.469, 8.303, 23.955], [10.375, 2.22, 17.893], [7.322, 3.054, 24.377], [2.595, 1.414, 20.375], [3.304, 8.297, 20.385], [0.631, 10.056, 22.857], [9.831, 7.171, 15.388], [6.995, 4.806, 22.563], [6.708, 8.577, 12.863], [3.869, 5.326, 16.272], [10.375, 8.982, 19.006], [6.992, 8.304, 22.57], [3.217, 4.806, 23.965], [9.764, 6.554, 24.325], [8.468, 4.804, 23.953], [4.935, 8.369, 19.181], [6.742, 11.044, 18.352], [4.514, 6.557, 24.34], [6.21, 4.981, 14.047], [2.072, 6.557, 24.385], [1.917, 4.929, 20.381], [9.33, 6.481, 17.409], [5.789, 9.451, 15.884], [4.516, 10.059, 24.334], [5.878, 6.554, 22.861], [4.066, 6.939, 14.419], [6.984, 9.73, 14.502], [8.036, 4.937, 17.367], [9.521, 4.015, 18.11], [2.924, 3.823, 14.492], [10.186, 7.403, 13.29], [1.5, 0.529, 15.733], [1.651, 3.253, 17.033], [2.306, 10.019, 20.819], [3.455, 9.893, 17.158], [6.504, 6.38, 16.781], [7.479, 3.277, 16.465], [2.613, 7.465, 12.699], [3.328, 4.085, 17.659], [1.444, 1.088, 18.726], [0.553, 6.429, 20.512], [1.731, 10.426, 14.03], [4.235, 1.051, 19.324], [0.609, 8.151, 16.614], [-0.022, 0.092, 13.194], [8.491, 5.479, 15.248], [4.886, 7.438, 17.042], [4.357, 5.112, 14.416], [3.226, 0.827, 13.334], [8.828, 9.991, 18.624], [8.515, 5.41, 12.614], [9.87, 2.555, 15.828]]}, "run_times": ["melt and quench of 2 cells with the learned potential PET-MAD, 64 runs (171 atoms): 2,213 to 5,624 s each on 4 vCPUs (AMD EPYC, Intel Xeon).", "r²SCAN relaxation, 128 runs (171 atoms): 453 to 12,162 s each on 16 vCPUs (AMD EPYC, Intel Xeon).", "HSE06 single point, 4 runs (171 atoms): 829 to 1,451 s each on 16 vCPUs (Intel Xeon)."]}